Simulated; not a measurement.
{"fragment": "cyclo[CH2CH2CH2CH2CH2]", "formula": "C5H10", "face": "TiSi(210)", "about": "Part of a network of reactions for the thermal atomic layer deposition of TiSi on itself. The slab was cut from the crystal at rev-vdW-DF2's lattice (a = 6.520, b = 3.632, c = 4.994 Å), and is 8.2 Å thick, with its lowest 56% of atoms held and Si outermost. In rev-vdW-DF2 it had the lowest surface energy of 38 endings of 9 low-index faces that aren't polar, each in its smallest cell, at chemical potentials midway between those of the film's equilibria with its two neighbouring solids. In rev-vdW-DF2's tests of this slab with Cl, CO and an adatom, a finer k-mesh than the energies' moved an energy of adsorption by up to 0.005 eV (0.3%), a wider cell (where the site was the same) by 0.006 eV (0.4%), and more held layers by 0.03 eV (1.6%), where the percentages are of those energies' mean size.", "method": "Plane-wave PAW DFT. rev-vdW-DF2 made the structures and vibrations, from starts that learned potentials proposed, and r²SCAN+rVV10, optB88-vdW and RPBE are single points on those structures. optB88-vdW is close kin to rev-vdW-DF2, so their agreement shows little, and RPBE has no dispersion, so it binds large fragments too weakly. A star marks what is adsorbed. Each fragment is alone in its cell on a clean face, where a film that grows is crowded and rough. Energies are electronic, with no zero-point energy unless they say so. The slab is Ti32Si32, with its lowest 36 atoms held, in a cell of 0.97 nm² by 27.5 Å, with a dipole correction. Its k-mesh is 2×2 shifted for structures and 3×3 shifted for energies, which are extrapolated from a Gaussian smearing of 0.2 eV. Each energy had a search for lower electronic states. rev-vdW-DF2's also tested for a magnet, and the other methods have spin only where it found one. Free molecules and solids were relaxed in rev-vdW-DF2 too, in cells and meshes of their own, and each method has one cutoff for them and the slab. Atoms count as bonded within 1.22 times the sum of their covalent radii plus 0.1 Å, and hollows of different stacking aren't told apart. Wavenumbers are with the slab held still, so by the reduced mass the stretch of a bond to one of its atoms is too low, by up to about half where that atom is much the lighter.", "search": "The learned potential PET-MAD relaxed 112 starts, which were made by docking it at random sites. It then tried 96 changes to the lowest. Another learned potential relaxed 144 more starts. DFT relaxed 5 of the proposed structures.", "known_errors": ["Against 9 binding energies of H, O and small molecules on Ru, Rh and Ir, derived from measurements, the mean absolute error was 0.33 eV (29% of the mean size) in rev-vdW-DF2, 0.49 (43%) in r²SCAN+rVV10, 0.33 (29%) in optB88-vdW and 0.29 (25%) in RPBE. In rev-vdW-DF2, all of them were too strong. RPBE's error is mostly that of NH₃ and two alkanes, which it binds too weakly or not at all. In rev-vdW-DF2, 7 differences between them of over 0.2 eV (0.61 on average) were 25% off, and 100% had the right sign. So rev-vdW-DF2 missed our pass mark (0.2 eV and 25%, with differences under 50% off and 85% right in sign). Trends between faces are barely tested. No measured case had a halogen, a precursor or a large ligand, or was on Mo or a compound.", "A random 75 early fragments were searched again, about three times as hard and from another seed. In rev-vdW-DF2 that found a state over 0.1 eV lower (3% of a mean formation energy) in 6 of them, by at most 0.8 eV. The larger ones among them had had about 50 to 65 starts on PET-MAD, where later ones have 112."], "adsorption_energy_eV": {"reaction": "cyclo[CH2CH2CH2CH2CH2](g) → cyclo[CH2CH2CH2CH2CH2]*", "rev-vdW-DF2": -0.54, "r²SCAN+rVV10": -0.56, "optB88-vdW": -0.63, "RPBE": 0.23, "range": "0.86 eV, 176% of their mean size (0.09 eV without RPBE)", "signs": "differ, but only by RPBE's"}, "formation_energy_eV": {"reaction": "5 CH4(g) → cyclo[CH2CH2CH2CH2CH2]* + 5 H2(g)", "rev-vdW-DF2": 2.91, "r²SCAN+rVV10": 3.37, "optB88-vdW": 2.85, "RPBE": 4.34, "range": "1.49 eV, 44% of their mean size (0.52 eV without RPBE)", "signs": "agree"}, "desorption": {"about": "Whole, by detailed balance with an ideal gas, assuming that every collision sticks with no barrier, on 15 sites a nm². It may react sooner. The adsorbate's atoms vibrate harmonically on a rigid slab, with imaginary modes and those under 50 cm⁻¹ raised to that, which understates the entropy of what is loosely bound.", "°C": [200, 300, 400], "rev-vdW-DF2_zero_point_change_on_adsorbing_eV": -0.02, "free_energy_of_adsorption_at_10_Pa_eV": {"rev-vdW-DF2": [0.61, 0.85, 1.08], "r²SCAN+rVV10": [0.6, 0.83, 1.07], "optB88-vdW": [0.53, 0.76, 0.99]}, "log10_rate_constant_per_s": {"rev-vdW-DF2": [10.5, 11.4, 12.0], "r²SCAN+rVV10": [10.4, 11.3, 11.9], "optB88-vdW": [9.6, 10.7, 11.4], "range": [0.9, 0.7, 0.6]}, "unbound_at_this_structure_or_too_weakly_bound_for_a_rate_in": ["RPBE"]}, "in_rev-vdW-DF2": {"bonded": "no bond to the slab", "bonds_to_the_slab_Å": "none, and the nearest contact is 2.20 Å", "own_bonds_Å": {"C1–C4": 1.53, "C4–C7": 1.53, "C7–C10": 1.55, "C1–C13": 1.53, "C10–C13": 1.55}, "bader_charge_e": -0.07, "bader_charges_e": {"C1": 0.04, "C4": 0.05, "C7": 0.03, "C10": 0.03, "C13": 0.03}, "work_function_eV": {"clean": 4.59, "with_it": 4.17}, "largest_move_of_a_slab_atom_Å": 0.03, "wavenumbers_cm-1": "39 48 63 68 83 86 109 274 537 599 738 792 841 872 883 895 908 962 1011 1026 1126 1142 1172 1188 1213 1235 1264 1268 1293 1299 1359 1421 1427 1429 1448 2734 2879 2901 2930 2941 2971 2978 2982 2994 3005", "poses_and_their_eV_above_it_on_the_structures_mesh": [["no bond to the slab", 0.0], ["H to 1 Ti", 0.0], ["C to 1 Ti", 0.0]], "structure_Å": "C1 0.00 0.00 3.48; H2 0.42 0.94 3.07; H3 -0.14 0.13 4.56; C4 -1.34 -0.39 2.84; H5 -2.19 0.26 3.11; H6 -1.20 -0.33 1.73; C7 -1.52 -1.86 3.22; H8 -1.98 -1.92 4.22; H9 -2.18 -2.40 2.52; C10 -0.08 -2.44 3.26; H11 0.09 -3.12 2.41; H12 0.09 -3.03 4.17; C13 0.88 -1.23 3.19; H14 1.29 -1.14 2.16; H15 1.74 -1.31 3.87"}, "run_times": ["a search for a fragment's poses with the learned potential PET-MAD (79 atoms): 467 s on 16 vCPUs (AMD EPYC).", "relaxations with a learned potential, and not DFT (79 atoms): 27 s on one shared H100.", "rev-vdW-DF2 relaxation of a slab, 6 runs (64 to 79 atoms): 52 to 373 s each on 16 vCPUs (AMD EPYC, Intel Xeon).", "rev-vdW-DF2 single point on a slab, with a search for lower electronic states, 3 runs (64 to 79 atoms): 33 to 312 s each on 16 vCPUs (AMD EPYC, Intel Xeon).", "r²SCAN+rVV10 single point on a slab, with a search for lower electronic states, 2 runs (64 to 79 atoms): 89 to 94 s each on 16 vCPUs (AMD EPYC).", "optB88-vdW single point on a slab, with a search for lower electronic states, 2 runs (64 to 79 atoms): 35 to 43 s each on 16 vCPUs (AMD EPYC, Intel Xeon).", "RPBE single point on a slab, with a search for lower electronic states, 2 runs (64 to 79 atoms): 30 to 33 s each on 16 vCPUs (AMD EPYC).", "rev-vdW-DF2 force constants of an adsorbate by finite differences in the DFT code, 3 runs (79 atoms): 246 to 825 s each on 16 vCPUs (AMD EPYC, Intel Xeon)."]}